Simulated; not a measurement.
{"formula": "KFe(SO4)2·H2O", "space_group": "P2_1/m", "property": "infrared spectrum", "method": {"name": "r²SCAN+U (U = 2.5 eV on Fe), from the harmonic vibrations at Γ and the Born charges, with those charges from Berry phases, and with the electronic permittivity in HSE06", "program": "dft", "known_error": "In our tests of r²SCAN on 200 measured infrared and Raman lines of 41 crystals, half of the frequencies were within 1.6% and nine in ten within 7%, soft ones worst, but no intensity was compared with a measurement; none of those tests was on a magnet."}, "notes": ["In our tests HSE06's electronic permittivity was 5% below the measured one in MnO, and 7 to 25% below PBEsol+U's in four oxides.", "By symmetry, the optical modes are 27Ag + 18Bg, seen in Raman spectra alone; and 17Au + 25Bu, seen in infrared spectra alone.", "Only a few kinds of bond are examined in naming a mode's motion, so it may also stretch others.", "The magnetic order has less symmetry than the atoms, and the modes are averaged over its domains, so any splitting that it causes is left out.", "The lines are at their harmonic, transverse frequencies. Stability away from Γ wasn't calculated. Intensities are areas, averaged over directions and for a mole of the formula as it's written. A relative one has the largest as 100, and is null where symmetry forbids the line. Brackets give the direction of the field that is absorbed. Only the main shares of the kinetic energy are given.", "Harmonic stretches of bonds to H lie several per cent above the real ones.", "The remaining notes are on the crystal's structure and ground state.", "In our tests on oxides, the gap in r²SCAN with a U missed measured ones by 0.5 eV on average, and was about as often too wide as too narrow.", "r²SCAN+U can choose the wrong magnetic order, or give one to a crystal that really has none."], "caution": "Some of these results are doubtful; see the notes after them.", "structure": {"cell": {"a": 7.928, "b": 5.149, "c": 9.082, "beta": 102.76}, "sites": [["K", "2e", 0.0758, 0.25, 0.2151], ["Fe", "2e", 0.5892, 0.25, 0.2255], ["H", "4f", 0.3279, 0.596, 0.5001], ["S", "2e", 0.163, 0.25, 0.6553], ["S", "2e", 0.6567, 0.25, 0.8819], ["O", "2e", 0.2402, 0.25, 0.5226], ["O", "2e", 0.5604, 0.25, 0.0042], ["O", "2e", 0.6096, 0.25, 0.4542], ["O", "2e", 0.8426, 0.25, 0.9362], ["O", "2e", 0.9757, 0.25, 0.6216], ["O", "4f", 0.226, 0.0164, 0.7519], ["O", "4f", 0.3973, 0.5158, 0.2142]], "relaxed_in": "r²SCAN+U (U = 2.5 eV on Fe)", "starting_structure": "a measured one from the Crystallography Open Database"}, "values": {"infrared_active_lines": 42, "strongest_line_cm-1": 1083, "its_intensity_km_per_mol": 1506, "total_intensity_km_per_mol": 11600, "highest_polar_longitudinal_frequency_cm-1": 3574, "lines": [{"frequency_cm-1": 45, "symmetry": "Bg", "relative_intensity": null, "raman_active": true, "kinetic_energy": "O 76%"}, {"frequency_cm-1": 62, "symmetry": "Au (∥ b)", "relative_intensity": 0, "raman_active": false, "kinetic_energy": "O 96%", "motion": "turns SO₄ groups"}, {"frequency_cm-1": 68, "symmetry": "Ag", "relative_intensity": null, "raman_active": true, "kinetic_energy": "O 40%, K 26%, S 17%"}, {"frequency_cm-1": 77, "symmetry": "Bg", "relative_intensity": null, "raman_active": true, "kinetic_energy": "O 58%, K 27%"}, {"frequency_cm-1": 81, "symmetry": "Ag", "relative_intensity": null, "raman_active": true, "kinetic_energy": "O 64%, S 22%", "motion": "shifts SO₄ groups"}, {"frequency_cm-1": 88, "symmetry": "Bu (⊥ b)", "relative_intensity": 0, "raman_active": false, "kinetic_energy": "O 69%, S 18%"}, {"frequency_cm-1": 96, "symmetry": "Au (∥ b)", "relative_intensity": 1, "raman_active": false, "kinetic_energy": "K 79%, O 15%"}, {"frequency_cm-1": 102, "symmetry": "Bg", "relative_intensity": null, "raman_active": true, "kinetic_energy": "K 61%, O 20%"}, {"frequency_cm-1": 106, "symmetry": "Ag", "relative_intensity": null, "raman_active": true, "kinetic_energy": "K 54%, O 35%"}, {"frequency_cm-1": 106, "symmetry": "Bu (⊥ b)", "relative_intensity": 2, "raman_active": false, "kinetic_energy": "K 77%"}, {"frequency_cm-1": 111, "symmetry": "Au (∥ b)", "relative_intensity": 2, "raman_active": false, "kinetic_energy": "O 90%", "motion": "turns SO₄ groups"}, {"frequency_cm-1": 128, "symmetry": "Bu (⊥ b)", "relative_intensity": 3, "raman_active": false, "kinetic_energy": "O 67%, K 20%"}, {"frequency_cm-1": 130, "symmetry": "Bg", "relative_intensity": null, "raman_active": true, "kinetic_energy": "O 71%, H 23%", "motion": "shifts H₂O groups"}, {"frequency_cm-1": 132, "symmetry": "Ag", "relative_intensity": null, "raman_active": true, "kinetic_energy": "O 50%, K 33%"}, {"frequency_cm-1": 137, "symmetry": "Ag", "relative_intensity": null, "raman_active": true, "kinetic_energy": "O 48%, K 40%"}, {"frequency_cm-1": 138, "symmetry": "Au (∥ b)", "relative_intensity": 0, "raman_active": false, "kinetic_energy": "O 64%, H 18%"}, {"frequency_cm-1": 144, "symmetry": "Au (∥ b)", "relative_intensity": 0, "raman_active": false, "kinetic_energy": "O 74%, S 22%", "motion": "shifts SO₄ groups"}, {"frequency_cm-1": 146, "symmetry": "Bg", "relative_intensity": null, "raman_active": true, "kinetic_energy": "O 90%", "motion": "turns SO₄ groups"}, {"frequency_cm-1": 153, "symmetry": "Ag", "relative_intensity": null, "raman_active": true, "kinetic_energy": "O 44%, K 38%, S 17%"}, {"frequency_cm-1": 154, "symmetry": "Bu (⊥ b)", "relative_intensity": 2, "raman_active": false, "kinetic_energy": "K 56%, O 37%"}, {"frequency_cm-1": 160, "symmetry": "Bg", "relative_intensity": null, "raman_active": true, "kinetic_energy": "O 76%, S 22%", "motion": "shifts SO₄ groups"}, {"frequency_cm-1": 172, "symmetry": "Bu (⊥ b)", "relative_intensity": 3, "raman_active": false, "kinetic_energy": "O 62%, S 16%"}, {"frequency_cm-1": 181, "symmetry": "Ag", "relative_intensity": null, "raman_active": true, "kinetic_energy": "O 53%, Fe 35%"}, {"frequency_cm-1": 195, "symmetry": "Au (∥ b)", "relative_intensity": 9, "raman_active": false, "kinetic_energy": "O 83%", "motion": "turns SO₄ groups"}, {"frequency_cm-1": 197, "symmetry": "Ag", "relative_intensity": null, "raman_active": true, "kinetic_energy": "O 63%, S 22%", "motion": "shifts SO₄ groups"}, {"frequency_cm-1": 199, "symmetry": "Bg", "relative_intensity": null, "raman_active": true, "kinetic_energy": "O 84%", "motion": "turns SO₄ groups"}, {"frequency_cm-1": 204, "symmetry": "Bu (⊥ b)", "relative_intensity": 2, "raman_active": false, "kinetic_energy": "O 81%", "motion": "shifts H₂O groups"}, {"frequency_cm-1": 210, "symmetry": "Au (∥ b)", "relative_intensity": 2, "raman_active": false, "kinetic_energy": "O 94%", "motion": "turns SO₄ groups"}, {"frequency_cm-1": 216, "symmetry": "Ag", "relative_intensity": null, "raman_active": true, "kinetic_energy": "O 75%", "motion": "shifts H₂O groups"}, {"frequency_cm-1": 244, "symmetry": "Bg", "relative_intensity": null, "raman_active": true, "kinetic_energy": "O 89%", "motion": "turns SO₄ groups"}, {"frequency_cm-1": 245, "symmetry": "Bu (⊥ b)", "relative_intensity": 4, "raman_active": false, "kinetic_energy": "O 66%, S 19%"}, {"frequency_cm-1": 260, "symmetry": "Bg", "relative_intensity": null, "raman_active": true, "kinetic_energy": "O 56%, Fe 43%"}, {"frequency_cm-1": 261, "symmetry": "Au (∥ b)", "relative_intensity": 46, "raman_active": false, "kinetic_energy": "O 55%, Fe 43%"}, {"frequency_cm-1": 264, "symmetry": "Bu (⊥ b)", "relative_intensity": 19, "raman_active": false, "kinetic_energy": "O 49%, Fe 41%"}, {"frequency_cm-1": 288, "symmetry": "Ag", "relative_intensity": null, "raman_active": true, "kinetic_energy": "O 48%, Fe 40%"}, {"frequency_cm-1": 319, "symmetry": "Ag", "relative_intensity": null, "raman_active": true, "kinetic_energy": "O 60%, Fe 30%"}, {"frequency_cm-1": 323, "symmetry": "Bu (⊥ b)", "relative_intensity": 10, "raman_active": false, "kinetic_energy": "Fe 48%, O 42%"}, {"frequency_cm-1": 326, "symmetry": "Au (∥ b)", "relative_intensity": 5, "raman_active": false, "kinetic_energy": "H 82%, O 17%", "motion": "turns H₂O groups"}, {"frequency_cm-1": 405, "symmetry": "Bu (⊥ b)", "relative_intensity": 11, "raman_active": false, "kinetic_energy": "O 75%, Fe 21%", "motion": "shifts H₂O groups"}, {"frequency_cm-1": 417, "symmetry": "Ag", "relative_intensity": null, "raman_active": true, "kinetic_energy": "O 84%", "motion": "stretches Fe–O"}, {"frequency_cm-1": 421, "symmetry": "Ag", "relative_intensity": null, "raman_active": true, "kinetic_energy": "O 97%", "motion": "bends SO₄ groups"}, {"frequency_cm-1": 422, "symmetry": "Bu (⊥ b)", "relative_intensity": 0, "raman_active": false, "kinetic_energy": "O 98%", "motion": "bends SO₄ groups"}, {"frequency_cm-1": 442, "symmetry": "Bu (⊥ b)", "relative_intensity": 4, "raman_active": false, "kinetic_energy": "O 96%", "motion": "bends SO₄ groups"}, {"frequency_cm-1": 450, "symmetry": "Ag", "relative_intensity": null, "raman_active": true, "kinetic_energy": "O 87%", "motion": "bends SO₄ groups"}, {"frequency_cm-1": 452, "symmetry": "Au (∥ b)", "relative_intensity": 0, "raman_active": false, "kinetic_energy": "O 99%", "motion": "bends SO₄ groups"}, {"frequency_cm-1": 464, "symmetry": "Bg", "relative_intensity": null, "raman_active": true, "kinetic_energy": "O 98%", "motion": "bends SO₄ groups"}, {"frequency_cm-1": 474, "symmetry": "Au (∥ b)", "relative_intensity": 15, "raman_active": false, "kinetic_energy": "O 96%", "motion": "bends SO₄ groups"}, {"frequency_cm-1": 482, "symmetry": "Bg", "relative_intensity": null, "raman_active": true, "kinetic_energy": "H 74%, O 25%", "motion": "turns H₂O groups"}, {"frequency_cm-1": 485, "symmetry": "Bg", "relative_intensity": null, "raman_active": true, "kinetic_energy": "O 88%", "motion": "bends SO₄ groups"}, {"frequency_cm-1": 572, "symmetry": "Bu (⊥ b)", "relative_intensity": 12, "raman_active": false, "kinetic_energy": "O 73%, S 26%", "motion": "bends SO₄ groups"}, {"frequency_cm-1": 577, "symmetry": "Ag", "relative_intensity": null, "raman_active": true, "kinetic_energy": "O 76%, S 23%", "motion": "bends SO₄ groups"}, {"frequency_cm-1": 589, "symmetry": "Bu (⊥ b)", "relative_intensity": 5, "raman_active": false, "kinetic_energy": "O 76%, S 21%", "motion": "bends SO₄ groups"}, {"frequency_cm-1": 593, "symmetry": "Ag", "relative_intensity": null, "raman_active": true, "kinetic_energy": "O 75%, S 24%", "motion": "bends SO₄ groups"}, {"frequency_cm-1": 596, "symmetry": "Au (∥ b)", "relative_intensity": 0, "raman_active": false, "kinetic_energy": "O 71%, S 28%", "motion": "bends SO₄ groups"}, {"frequency_cm-1": 599, "symmetry": "Bg", "relative_intensity": null, "raman_active": true, "kinetic_energy": "O 71%, S 28%", "motion": "bends SO₄ groups"}, {"frequency_cm-1": 616, "symmetry": "Au (∥ b)", "relative_intensity": 6, "raman_active": false, "kinetic_energy": "O 65%, S 30%", "motion": "bends SO₄ groups"}, {"frequency_cm-1": 621, "symmetry": "Bg", "relative_intensity": null, "raman_active": true, "kinetic_energy": "O 67%, S 28%", "motion": "bends SO₄ groups"}, {"frequency_cm-1": 622, "symmetry": "Bu (⊥ b)", "relative_intensity": 13, "raman_active": false, "kinetic_energy": "O 73%, S 20%", "motion": "bends SO₄ groups"}, {"frequency_cm-1": 625, "symmetry": "Ag", "relative_intensity": null, "raman_active": true, "kinetic_energy": "O 77%, S 19%", "motion": "bends SO₄ groups"}, {"frequency_cm-1": 663, "symmetry": "Bu (⊥ b)", "relative_intensity": 10, "raman_active": false, "kinetic_energy": "O 71%, S 26%", "motion": "bends SO₄ groups"}, {"frequency_cm-1": 666, "symmetry": "Ag", "relative_intensity": null, "raman_active": true, "kinetic_energy": "O 75%, S 20%", "motion": "bends SO₄ groups"}, {"frequency_cm-1": 727, "symmetry": "Bu (⊥ b)", "relative_intensity": 31, "raman_active": false, "kinetic_energy": "H 79%, O 19%", "motion": "turns H₂O groups"}, {"frequency_cm-1": 749, "symmetry": "Ag", "relative_intensity": null, "raman_active": true, "kinetic_energy": "H 84%", "motion": "turns H₂O groups"}, {"frequency_cm-1": 818, "symmetry": "Au (∥ b)", "relative_intensity": 38, "raman_active": false, "kinetic_energy": "H 83%, O 16%", "motion": "turns H₂O groups"}, {"frequency_cm-1": 825, "symmetry": "Bg", "relative_intensity": null, "raman_active": true, "kinetic_energy": "H 86%", "motion": "turns H₂O groups"}, {"frequency_cm-1": 957, "symmetry": "Au (∥ b)", "relative_intensity": 81, "raman_active": false, "kinetic_energy": "O 55%, S 42%", "motion": "stretches S–O antisymmetrically"}, {"frequency_cm-1": 959, "symmetry": "Bg", "relative_intensity": null, "raman_active": true, "kinetic_energy": "O 55%, S 42%", "motion": "stretches S–O antisymmetrically"}, {"frequency_cm-1": 988, "symmetry": "Bu (⊥ b)", "relative_intensity": 36, "raman_active": false, "kinetic_energy": "O 92%", "motion": "stretches S–O"}, {"frequency_cm-1": 1001, "symmetry": "Ag", "relative_intensity": null, "raman_active": true, "kinetic_energy": "O 97%", "motion": "stretches S–O symmetrically"}, {"frequency_cm-1": 1011, "symmetry": "Bu (⊥ b)", "relative_intensity": 4, "raman_active": false, "kinetic_energy": "O 98%", "motion": "stretches S–O symmetrically"}, {"frequency_cm-1": 1013, "symmetry": "Bg", "relative_intensity": null, "raman_active": true, "kinetic_energy": "O 56%, S 43%", "motion": "stretches S–O antisymmetrically"}, {"frequency_cm-1": 1016, "symmetry": "Au (∥ b)", "relative_intensity": 99, "raman_active": false, "kinetic_energy": "O 54%, S 43%", "motion": "stretches S–O antisymmetrically"}, {"frequency_cm-1": 1017, "symmetry": "Ag", "relative_intensity": null, "raman_active": true, "kinetic_energy": "O 95%", "motion": "stretches S–O"}, {"frequency_cm-1": 1066, "symmetry": "Ag", "relative_intensity": null, "raman_active": true, "kinetic_energy": "O 62%, S 38%", "motion": "stretches S–O antisymmetrically"}, {"frequency_cm-1": 1083, "symmetry": "Bu (⊥ b)", "relative_intensity": 100, "raman_active": false, "kinetic_energy": "O 66%, S 33%", "motion": "stretches S–O antisymmetrically"}, {"frequency_cm-1": 1134, "symmetry": "Ag", "relative_intensity": null, "raman_active": true, "kinetic_energy": "O 58%, S 41%", "motion": "stretches S–O antisymmetrically"}, {"frequency_cm-1": 1157, "symmetry": "Bu (⊥ b)", "relative_intensity": 10, "raman_active": false, "kinetic_energy": "O 61%, S 39%", "motion": "stretches S–O antisymmetrically"}, {"frequency_cm-1": 1219, "symmetry": "Bu (⊥ b)", "relative_intensity": 60, "raman_active": false, "kinetic_energy": "O 57%, S 43%", "motion": "stretches S–O antisymmetrically"}, {"frequency_cm-1": 1223, "symmetry": "Ag", "relative_intensity": null, "raman_active": true, "kinetic_energy": "O 56%, S 43%", "motion": "stretches S–O antisymmetrically"}, {"frequency_cm-1": 1260, "symmetry": "Bu (⊥ b)", "relative_intensity": 19, "raman_active": false, "kinetic_energy": "O 54%, S 45%", "motion": "stretches S–O antisymmetrically"}, {"frequency_cm-1": 1263, "symmetry": "Ag", "relative_intensity": null, "raman_active": true, "kinetic_energy": "O 56%, S 44%", "motion": "stretches S–O antisymmetrically"}, {"frequency_cm-1": 1584, "symmetry": "Bu (⊥ b)", "relative_intensity": 8, "raman_active": false, "kinetic_energy": "H 92%", "motion": "bends H₂O groups"}, {"frequency_cm-1": 1584, "symmetry": "Ag", "relative_intensity": null, "raman_active": true, "kinetic_energy": "H 91%", "motion": "bends H₂O groups"}, {"frequency_cm-1": 3514, "symmetry": "Ag", "relative_intensity": null, "raman_active": true, "kinetic_energy": "H 96%", "motion": "stretches O–H symmetrically"}, {"frequency_cm-1": 3518, "symmetry": "Bu (⊥ b)", "relative_intensity": 18, "raman_active": false, "kinetic_energy": "H 96%", "motion": "stretches O–H symmetrically"}, {"frequency_cm-1": 3558, "symmetry": "Bg", "relative_intensity": null, "raman_active": true, "kinetic_energy": "H 92%", "motion": "stretches O–H antisymmetrically"}, {"frequency_cm-1": 3558, "symmetry": "Au (∥ b)", "relative_intensity": 78, "raman_active": false, "kinetic_energy": "H 92%", "motion": "stretches O–H antisymmetrically"}]}, "ground_state": {"method": "r²SCAN+U", "program": "dft", "energy_above_hull_meV_per_atom": 0, "magnetic_order": "antiferromagnetic"}, "notes_on_the_results": {"notes": ["The second strongest line, at 1016 cm⁻¹, is 99% as strong as the strongest, so a small error could make them change places.", "The Born charges, as means over directions and each element's atoms, are 1.26 for K, 3.70 for Fe, 0.60 for H, 3.93 for S and −1.56 for O. A line's dipole needn't follow from the mean Born charges, since their principal values run from 2.80 to 4.54 for Fe, from 0.40 to 0.90 for H, from 2.85 to 4.93 for S and from −3.57 to −0.69 for O."]}, "run_times": {"this_property": ["r²SCAN+U finite-difference Γ-point phonons with their ground state (60 atoms, 24 k-points, spin-polarised): 52 min on 16 vCPUs (Intel Xeon).", "r²SCAN+U single point with Berry-phase polarisation, 91 runs (60 atoms, 48 k-points, spin-polarised): 57 s to 4.2 min each on 16 vCPUs, summing to 3.0 h.", "HSE06 single point (60 atoms, 8 k-points, spin-polarised): 2.7 min on 16 vCPUs (Intel Xeon).", "HSE06 DFPT permittivity and Born charges with their ground state (60 atoms, 8 k-points, further k-points of its own for the field's response, spin-polarised): 18 min on 32 vCPUs (Intel Xeon).", "Together these used 72 vCPU-hours."]}}